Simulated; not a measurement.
{"formula": "Cd4ZnTe5", "space_group": "R3m", "property": "orbital make-up of the electronic states", "method": {"name": "r²SCAN+rVV10, with Löwdin's projections of the states", "program": "our DFT code", "known_error": "In our tests on 61 crystals, our DFT code and VASP agreed within 0.05 eV on a centre and 1 point on a share nine times in ten, but another choice of orbitals often changes a share by 10 to 60% of itself, and typically moves a centre by 0.1 eV, or by 0.3 for an early metal's d and 0.7 for a metal's p."}, "notes": ["Our DFT code projects the states on free atoms' orbitals, made orthogonal by Löwdin's method, and our own script averages over energy, so counts and shares are approximate.", "A shell's centre is the mean energy of the middle 80% of its filled states, over all its element's atoms, and its marks are the means around their 10% and 90% points. Its count includes its share of the bonds, so a formally empty shell has one too.", "In our tests against measurement (in arXiv:1505.05245 and arXiv:2007.11150), r²SCAN put the d states of Zn and Cd 1.6 to 3.2 eV too high.", "Energies are from the valence-band top, and states are counted down to −17 eV. A shell may have gaps between its marks, so its centre is a mean and needn't be a level. Weight in a distant band can pull a mark far out, and the centre too.", "The shares of the highest filled and the lowest empty state are means over any states that are degenerate with them. Those within 0.3 eV can differ, since a flatter band nearby can outweigh that state.", "These states are calculated without spin–orbit coupling, which would split Te 5p.", "The remaining notes are on the crystal's structure and ground state.", "Without spin–orbit coupling, a narrow gap in r²SCAN+rVV10 of a compound of Sb, Te, Hg or Tl can be too wide as well as too narrow.", "With spin–orbit coupling a gap in r²SCAN+rVV10 is usually too narrow, so it needn't be nearer the real one than the gap without."], "caution": "Some of these results are doubtful; see the notes after them.", "structure": {"cell": {"a": 4.543, "c": 55.945}, "sites": [["Cd", "3a", 0, 0, 0], ["Cd", "3a", 0, 0, 0.1969], ["Cd", "3a", 0, 0, 0.4015], ["Cd", "3a", 0, 0, 0.5985], ["Zn", "3a", 0, 0, 0.7997], ["Te", "3a", 0, 0, 0.1465], ["Te", "3a", 0, 0, 0.3512], ["Te", "3a", 0, 0, 0.5482], ["Te", "3a", 0, 0, 0.7526], ["Te", "3a", 0, 0, 0.9497]], "relaxed_in": "r²SCAN+rVV10", "starting_structure": "a calculated one from the Alexandria database"}, "values": {"filled_shells": {"Cd 4d": {"electrons_per_atom": 10.0, "centre_eV": -8.37, "lower_mark_eV": -8.5, "upper_mark_eV": -8.0}, "Zn 3d": {"electrons_per_atom": 10.0, "centre_eV": -6.85, "lower_mark_eV": -7.0, "upper_mark_eV": -6.7}, "Te 5s": {"electrons_per_atom": 1.9, "centre_eV": -10.88, "lower_mark_eV": -11.3, "upper_mark_eV": -7.5}, "Te 5p": {"electrons_per_atom": 5.1, "centre_eV": -2.11, "lower_mark_eV": -4.5, "upper_mark_eV": -0.7}}, "shares_within_0.3_eV_of_the_valence_band_top_percent": {"Te 5p": 93, "Cd 4d": 4, "the rest": 3}, "shares_within_0.3_eV_of_the_conduction_band_bottom_percent": {"Te 5s": 23, "Te 5p": 11, "the rest": 65}, "shares_of_the_highest_filled_state_percent": {"Te 5p": 94, "Cd 4d": 4, "the rest": 2}, "shares_of_the_lowest_empty_state_percent": {"Te 5s": 28, "Te 5p": 1, "the rest": 71}}, "ground_state": {"method": "r²SCAN+rVV10", "program": "our DFT code", "energy_above_hull_meV_per_atom": 14, "magnetic_order": "none"}, "notes_on_the_results": {"notes": ["The rest of the states lies in shells that aren't named, such as most elements' outer s, or in no orbital, as between the atoms. At the conduction-band bottom it is so large that the named shells are a poor description. Most metals' empty p shells aren't projected on, so their neighbours' counts and shares take in part of that weight."]}, "run_times": {"this_property": ["Our DFT code, r²SCAN+rVV10 single point with density of states (10 atoms, 7×7×7 k-mesh, 14×14×14 k-mesh for the density of states): 2.4 min on 16 vCPUs (Intel Xeon)."]}}